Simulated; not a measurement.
{"formula": "AlSb", "space_group": "P6_3mc", "property": "vacancy", "of": {"defect": "Al vacancy", "charge": 0}, "method": {"name": "r²SCAN+rVV10 supercell, relaxed in a fixed cell", "program": "dft", "known_error": "In 25 pure metals the vacancy's energy was 0.3 eV from the measured one on average and up to 1.1 eV off, and five vacancies other than O's in compounds with a gap were 0.2 to 1.1 eV too low; no alloy or metallic compound was checked, and of magnetic compounds only two oxides, whose O vacancies were 0.3 and 0.9 eV too high."}, "notes": ["It is in a supercell of 72 atoms that repeats every 13.0 Å.", "In the compound the chemical potential of Al is at most its element's, and wherever it is lower, the vacancy costs less by as much.", "This functional tends to spread holes that may really be localised, with a distortion and a deep level, and no starting structure was made to localise a single one.", "Only the neutral defect was calculated, though in a crystal with a gap a charged one may cost less.", "The values leave out spin–orbit coupling.", "The remaining notes are on the crystal's structure and ground state.", "The gap in r²SCAN+rVV10 is typically 20 to 30% too narrow, by our tests.", "With spin–orbit coupling a gap in r²SCAN+rVV10 is usually too narrow, so it needn't be nearer the real one than the gap without."], "values": {"formation_energy_with_its_atom_put_in_its_element_eV": 2.84, "the_same_with_no_atom_moved_eV": 3.15, "element_as": "fcc Al (space group Fm-3m)", "change_of_net_moment_muB": null}, "structure": {"cell": {"a": 4.339, "c": 7.156}, "sites": [["Al", "2b", "1/3", "2/3", 0], ["Sb", "2b", "1/3", "2/3", 0.3736]], "relaxed_in": "r²SCAN+rVV10", "starting_structure": "a calculated one from the Materials Project"}, "ground_state": {"method": "r²SCAN+rVV10", "program": "dft", "energy_above_hull_meV_per_atom": 7, "magnetic_order": "none"}, "notes_on_the_results": {"notes": ["Relaxing moves the nearest atoms: 4 Sb by 0.22 to 0.32 Å inwards.", "It has no moment in this cell, where both spins share an odd number of electrons equally, though a lone vacancy would have at least one unpaired. The crystal's gap in r²SCAN+rVV10 is 1.39 eV, and the vacancy leaves 3.0 holes in the valence band or near it. Electrons or holes crowd the band of so small a cell, and an estimate of that, 0.03 eV, has been taken off the energy.", "A learned potential (PET-OMat) gave DFT its first guess, and found no other low minimum by pushing the atoms around this vacancy. From the undistorted crystal, DFT reached the same energy. Four further starting structures for DFT had a new bond between two of the vacancy's anions, or one anion moved into the empty site. Those gave no clearly lower form. Also relaxed: the same site from a starting structure with an anion in the empty site, 0.99 eV higher (its largest move is Sb's 2.23 Å, its shortest new contact is Sb–Sb at 2.89 Å and its highest filled level lies about 0.4 eV above the valence band); the same site from a starting structure with an anion in the empty site, 1.06 eV higher (its largest move is Sb's 2.30 Å, its shortest new contact is Sb–Sb at 2.87 Å and its highest filled level lies about 0.5 eV above the valence band).", "The remaining notes are on the crystal's structure and ground state.", "The crystal lies 7 meV per atom above another structure of this formula, a measured one (COD 9008832) in space group F-43m."]}, "run_times": {"this_property": ["The learned potential PET-OMat, relaxations of a supercell with a vacancy (71 atoms, 1 defect position): 34 s on 16 vCPUs (AMD EPYC).", "r²SCAN+rVV10 relaxation in a fixed cell, 8 runs (2×2×2 k-mesh): from 70 s (72 atoms, 4 steps) to 7.4 min (71 atoms, spin-polarised, 4 steps) on 16 vCPUs (Intel Xeon), summing to 25 min.", "r²SCAN+rVV10 single point, 14 runs (71 atoms, 2×2×2 k-mesh): from 33 s to 5.5 min (spin-polarised) on 16 vCPUs (Intel Xeon), summing to 32 min.", "r²SCAN+rVV10 single point (4 atoms, 144 k-points): 10 s on 4 vCPUs (Intel Xeon).", "Together these used 15 vCPU-hours.", "Its runs, timed or not, include those on the perfect crystal, but not any shared ones behind its element's energy."]}}